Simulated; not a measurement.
{"formula": "Cs2NaCrCl6", "space_group": "Fm-3m", "property": "band gap", "method": {"name": "HSE06, without phonons or spin–orbit coupling", "program": "dft", "known_error": "In our tests on 44 magnetic insulators of 3d metals, HSE06 missed the measured gap, mostly an edge of absorption, by 0.7 eV on average, and was usually too wide."}, "notes": ["Whether the gap is direct is judged in the zone of the magnetic cell, which is twice as large as the crystal's primitive cell and folds its bands.", "Excitations within a partly filled d shell can absorb light far below this gap.", "The remaining notes are on the crystal's structure and ground state.", "r²SCAN+U+rVV10 can choose the wrong magnetic order, or give one to a crystal that really has none."], "structure": {"cell": {"a": 10.213}, "sites": [["Cs", "8c", 0.25, 0.25, 0.25], ["Na", "4a", 0, 0, 0], ["Cr", "4b", 0.5, 0.5, 0.5], ["Cl", "24e", 0.2683, 0, 0]], "relaxed_in": "r²SCAN+U+rVV10 (U = 1 eV on Cr)", "starting_structure": "a calculated one from the Materials Project"}, "values": {"band_gap_eV": 3.83, "gap_type": "indirect", "least_direct_gap_eV": 3.87, "sizes_of_the_largest_moments_within_atomic_spheres_μB": {"Cr": 2.77}}, "ground_state": {"method": "r²SCAN+U+rVV10", "program": "dft", "energy_above_hull_meV_per_atom": 0, "band_gap_eV": 2.78, "magnetic_order": "antiferromagnetic"}, "notes_on_the_results": {"notes": ["The remaining notes are on the crystal's structure and ground state.", "The spins lie 7.2 Å or more apart and hardly couple, so they would be paramagnetic at all but the lowest temperatures."]}, "run_times": {"this_property": ["HSE06 single point with band energies (20 atoms, 18 k-points, bands at 5 k-points, spin-polarised): 34 s on 16 vCPUs (AMD EPYC)."]}}